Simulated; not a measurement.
{"formula": "CaMgGe2O6", "space_group": "C2/c", "property": "self-trapping of a carrier as a small polaron", "of": {"carrier": "electron"}, "method": {"name": "r²SCAN supercell at one k-point, searched from several distortions in PBEsol, with the carrier's self-interaction avoided by taking its energy from an orbital of the distorted, neutral cell and its forces from a run with a twentieth of it, and corrected for the cell's size", "program": "VASP 6.6.1, with our DFT code for the permittivities, and pydefect 0.10.1 for the correction", "known_error": "In 34 cases in oxides and halides, of which only three were free holes, it agreed with measurement on whether a carrier traps itself."}, "notes": ["A starting distortion around a single atom was calculated for Ge, and for no other element.", "The remaining notes are on the crystal's structure and ground state.", "The gap in r²SCAN is typically 20 to 30% too narrow, by our tests."], "values": {"trapping_energy_eV": 0.0}, "structure": {"cell": {"a": 10.124, "b": 8.95, "c": 5.432, "beta": 105.28}, "sites": [["Ca", "4e", 0, 0.1949, 0.25], ["Mg", "4e", 0, 0.5886, 0.25], ["Ge", "8f", 0.2156, 0.0991, 0.7727], ["O", "8f", 0.1081, 0.4089, 0.1333], ["O", "8f", 0.1355, 0.2633, 0.6591], ["O", "8f", 0.1411, 0.0286, 0.0144]], "relaxed_in": "r²SCAN", "starting_structure": "a calculated one from the Materials Cloud three-dimensional crystals database, as copied in the data set Massive Atomic Diversity"}, "ground_state": {"method": "r²SCAN", "program": "our DFT code", "energy_above_hull_meV_per_atom": 0, "magnetic_order": "none"}, "notes_on_the_results": {"notes": ["The supercell has 80 atoms, and its images lie 10.1 Å apart. In that cell, at one mean-value k-point, away from Γ, VASP relaxed two starting distortions with PBEsol, and then with r²SCAN the lowest that stayed localised and the likeliest that didn't. In r²SCAN, at that k-point, the undistorted cell's lowest empty orbital is 63% on O and 32% on Ge, counting only what lies within spheres about the atoms, which would miss much of it if it is s-like. The electron's level is the energy of the lowest empty orbital of the distorted, neutral cell.", "A localised electron is only metastable, and costs 0.03 eV more than a free one at the conduction-band bottom. So the trapping energy is given as 0, though that cost is within this method's error. Its level lies 2.36 eV below that edge, and the distortion costs 2.39 eV.", "19% of its orbital is on one Ge, with 53% in all on five O and 14% on another Ge nearby. The first Ge's 4 bonds to O, of 1.73 to 1.82 Å, lengthen by between 0.04 and 0.15 Å. The Ge moves 0.32 Å relative to those neighbours. Of the atoms that hold it, two Ge close from 3.59 to 2.90 Å.", "These energies already include pydefect's correction for the cell's small size, mostly for the ions' polarisation beyond it. It lowers the electron's energy by 0.42 eV and deepens its level by 0.82 eV, but those parts depend on the supercell, and only the totals belong to the crystal. The correction uses a high-frequency permittivity of 3.1 to 3.3 by axis, and a static permittivity of 8.4 to 9.5 by axis."]}, "run_times": {"this_property": ["Our DFT code, r²SCAN single point (20 atoms, 48 k-points): 13 s on 4 vCPUs (AMD EPYC).", "Our DFT code, r²SCAN DFPT Γ-point phonons, permittivity and Born charges with their ground state (20 atoms, 48 k-points, further k-points of its own for the field's response): 53 s on 16 vCPUs (Intel Xeon).", "pydefect, finite-size charge corrections, 3 runs: 3 to 4 s each on 4 vCPUs (AMD EPYC), summing to 11 s."]}}